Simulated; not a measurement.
{"formula": "MgZn2S3", "space_group": "Imm2", "property": "point defect", "of": {"defect": "Li on Zn's site"}, "method": {"name": "HSE06 supercell at one k-point, with the atoms held where r²SCAN left them after a search in PBEsol, and corrected for its size", "program": "VASP 6.6.1, with our DFT code for the band gap and the permittivities, and pydefect 0.10.1 for the correction", "known_error": "Only two deep acceptors' levels were checked, which were 0.06 and 0.13 eV deeper than measured; it binds localised holes less deeply than our study in r²SCAN, by up to 2 eV in the widest gaps."}, "notes": ["Charges from +3 to −1 were calculated, in a supercell of 48 atoms whose images lie 9.5 Å apart. There, at one mean-value k-point, away from Γ, VASP relaxed 15 defect structures with PBEsol, and then, with r²SCAN, the best at each charge that the defect held. A relaxation stops, often at its first step in the second functional, once it is predicted to gain under 4 meV more in the first or 8 meV in the second, and that gain is counted. One that runs out of steps may have up to 50 meV left. The size correction (after Kumagai and Oba) uses a static permittivity of 7.7 to 7.9 by axis.", "This Li has no valence electron left to give once the defect's charge is −1, so at +1 the further holes are on the host's atoms. Only the nearest neighbours are listed, so longer bonds may be left out.", "The remaining notes are on the crystal's structure and ground state.", "The gap in r²SCAN is typically 20 to 30% too narrow, by our tests."], "caution": "Some of these results are doubtful; see the notes after them.", "structure": {"cell": {"a": 3.869, "b": 11.63, "c": 5.489}, "sites": [["Mg", "2a", 0, 0, 0], ["Zn", "4d", 0, 0.3315, 0.001], ["S", "2b", 0, 0.5, 0.2335], ["S", "4d", 0, 0.1716, 0.2585]], "relaxed_in": "r²SCAN", "starting_structure": "a calculated one from the Alexandria database"}, "values": {"host_band_gap_eV": 3.69, "stable_charges": null, "transition_levels": [{"charges": "+1/-1", "above_valence_band_eV": null, "below_conduction_band_eV": null}]}, "ground_state": {"method": "r²SCAN", "program": "our DFT code", "energy_above_hull_meV_per_atom": 21, "magnetic_order": "none"}, "notes_on_the_results": {"notes": ["VASP then ran HSE06 on three of the defect's structures and on the perfect cell, with the atoms held. Those are the states that were stable in r²SCAN or might become so, and the hybrid hasn't tested any other charge. The valence-band top is the perfect cell's highest level, moved by r²SCAN's step from its k-point to the true top, and the gap of 3.7 eV is HSE06's by our DFT code.", "As the Fermi level rises through the gap, the defect's charge seems to go from +1 to −1. (+1/−1) isn't settled: at a charge of 0, the study in r²SCAN, with self-interaction taken out, traps its hole, and the hybrid binds it less than that study does, and by under 0.6 eV if at all, on a structure from that study. Whatever that state's energy, the charges +1 and −1 cross 0.42 eV above the valence-band top and 3.27 eV below the conduction-band bottom, so the acceptor level is at least that deep. The charge of +1 may not be stable at all, since the state at a charge of 0 may lie lower.", "Counting from the valence-band top, the study from r²SCAN's energies, in the same gap, has (+1/0) unsettled at 0.09 eV; (0/−1) at 0.58 eV. That study's energy at a charge of 0 isn't plain r²SCAN's, whose self-interaction tends to spread a carrier. The trapped hole's energy is taken from its orbital, as calculated in the same structure without that carrier.", "At a charge of −1, it has 4 S at 2.38 to 2.40 Å, where Zn had 4 S at 2.34 Å. At a charge of +1, it has 4 S at 2.27 to 2.59 Å, where Zn had 4 S at 2.34 Å, and lies 0.6 Å off the site, and one S atom has moved 1.3 Å off its site, and two S have formed a bond of 2.13 Å.", "With self-interaction taken out, the study in r²SCAN traps a hole 0.58 eV from the valence-band top, at a charge of 0. Methods can differ by half an eV or more on such a carrier, even on one structure.", "These further numbers aren't settled. A state at a charge of 0 isn't counted, since a carrier is bound less than in r²SCAN with its self-interaction taken out. If it is counted, then by HSE06's own states, at +1, 0 and −1, the metastable (0/−1) lies 0.19 eV above the valence-band top.", "HSE06 often makes so wide a gap too narrow, by a few tenths of an eV or, in the widest, by over 2 eV, so levels may lie further from one edge or both than is given, and one just inside the true gap may be missed.", "Another form of this crystal is 4 meV per atom lower, so this one may be unstable to a distortion that this supercell can't hold."]}, "run_times": {"this_property": ["Our DFT code, r²SCAN single point (6 atoms, 72 k-points): 8 s on 4 vCPUs (AMD EPYC).", "Our DFT code, HSE06 single point (6 atoms, 48 k-points): 18 s on 16 vCPUs (AMD EPYC).", "Our DFT code, r²SCAN single point with band energies (6 atoms, 144 k-points, bands at 4 k-points): 8 s on 4 vCPUs (AMD EPYC).", "Our DFT code, r²SCAN DFPT Γ-point phonons, permittivity and Born charges with their ground state (6 atoms, 72 k-points, further k-points of its own for the field's response): 30 s on 4 vCPUs (AMD EPYC).", "pydefect, finite-size charge corrections, 23 runs: 2 to 3 s each on 4 vCPUs, summing to 47 s.", "Its runs, timed or not, include those on the perfect crystal, and the semilocal search for the defect's structures."]}}